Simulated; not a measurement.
{"material": "amorphous SiO₂/largely crystalline HfO₂ with an oxide layer of Lu", "family": "dipole layers between amorphous silica and largely crystalline hafnia", "design": {"dopant": "Lu", "codopant": null, "share": 50}, "added_cations_1e14_per_cm2": {"Lu": 7.26}, "method": "Learned potentials made this structure. NEP89 quenched the two films, and PET-MAD relaxed them, and then, with every mass set to 25 u, melted the middle of the stack at 5000 K, held it at 3200 K for 4.5 ps, cooled it to 1400 K in 9 ps and then to 100 K, and relaxed it. r²SCAN at 500 eV (PAW, Γ point, dipole correction) then relaxed it for up to 12 steps, towards 0.12 eV/Å. Atoms tagged 0 stayed where the potentials put them, and those tagged 2 moved as one body. The undoped stacks' and crystalline oxides' values were calculated beforehand in the DFT code, with the same PAW files. A threshold shift is the vacuum step of a blank, which is the same stack with a layer of HfO₂, less this stack's.", "check_against_measurements": "This method missed its check: for six elements, differences between mean shifts were 0.32 V off, where 0.25 was allowed and predicting no change gives 0.44. That supports a large change's direction, and not its size. The other quantities are unchecked. No measured shift was compared for Lu.", "limits": "There is no silicon channel, gate metal or fixed charge, and the layer was put at the interface by hand. The potentials have no explicit long-range electrostatics. PET-MAD's energies favour large dipoles more than r²SCAN's do, so it probably exaggerates differences between layers. The slab's free faces can set its gap. The melt's height is fixed by an assumed volume for each oxide, which the added thickness mostly repeats.", "note": "This is one small glass. Its step scatters from glass to glass by 0.6 to 1.2 V, depending on the layer, so only the mean of many is a prediction. A state's shares are as the DFT code divides it among the atoms, and another division would give other shares.", "zero_of_the_shifts": "The blank only adds HfO₂ to HfO₂, which should shift nothing, yet its vacuum step lies 0.26 ± 0.05 V from that of the stack with no layer, for an unknown cause. So the zero of these shifts is unsure by about that much, and those from the blank were mostly more negative than the measured ones. This layer's mean shift is negative from the blank and positive from the stack with no layer, so the calculation doesn't show which way it moves a threshold.", "threshold_shift_of_all_cells_V": {"mean": -0.252, "standard_error": 0.076, "cells": 128, "mean_from_the_stack_with_no_layer": 0.013}, "r2SCAN": {"vacuum_step_hafnia_less_silica_eV": -0.417, "slab_gap_eV": 3.807, "highest_filled_state_shares": {"O": 0.87, "Si": 0.0, "Hf": 0.02, "Lu": 0.11}, "lowest_empty_state_shares": {"O": 0.4, "Si": 0.01, "Hf": 0.58, "Lu": 0.02}, "threshold_shift_V": -1.273, "largest_force_left_eV_per_angstrom": 0.101, "dopants": {"Lu": {"effective_coordination_number": 5.09, "oxygen_bond_angstrom": 2.207, "share_of_its_oxygens_on_Si": 0.4, "share_of_its_oxygens_on_Hf": 0.67}}, "Si_O_Si_bridges": 42, "oxygens_on_one_Si": 12, "O_O_bonds": 0}, "structure_from_the_learned_potentials": {"cell_angstrom": [10.5, 10.5, 29.0], "elements": "O O O O O O O O O Si O O Si Si O Si Si Si O O O O O O O Si O O O O O Si O O O O O O O O O O Si Si Si O Si O O O Si O O O Si Si O O Si Si Si O Si O Si Si O O Si O Si Si O Hf O O O O O O O Hf Hf O O O Hf Hf O Hf O O O Hf Hf O Hf O O O Hf O O O O O O Hf O O O O Hf O O Hf O Hf Hf O O O O Hf O Hf O O O O O Hf O Hf Hf O Hf Hf O Hf O Hf O O Lu O O O Lu O Lu O O O O O O Lu O O Lu Lu Lu Lu", "tags": "10010001001010111010110111011000110111100011001000000010111011111011000022212112122111212112221111111212121121222111112212211211122222122122212211111111111111111111", "positions_angstrom": [[2.478, 2.833, 9.958], [7.977, 2.748, 6.843], [0.426, 9.484, 7.425], [0.503, 3.122, 14.655], [2.584, 2.646, 5.715], [4.185, 0.449, 6.176], [9.515, 9.741, 5.238], [1.566, 5.353, 9.899], [2.039, 4.202, 7.742], [7.746, 1.691, 8.038], [0.907, 0.828, 13.072], [6.371, 1.012, 7.581], [2.635, 1.314, 9.444], [0.568, 9.525, 5.799], [4.96, 5.001, 13.251], [5.336, 5.156, 9.658], [10.469, 3.926, 15.937], [9.56, 9.828, 8.213], [6.59, 0.026, 10.285], [1.297, 8.131, 5.301], [8.453, 6.077, 10.166], [4.166, 0.783, 9.593], [8.597, 4.931, 5.601], [8.463, 8.196, 11.767], [7.692, 2.19, 9.599], [1.611, 3.906, 10.824], [0.085, 3.268, 6.213], [5.26, 7.569, 12.887], [5.754, 6.524, 10.452], [8.351, 9.051, 7.457], [9.152, 0.88, 8.043], [5.559, 10.349, 6.834], [2.576, 4.418, 12.062], [9.969, 6.058, 12.288], [2.138, 6.81, 7.477], [1.674, 0.448, 10.433], [9.631, 9.088, 9.605], [7.318, 1.888, 12.288], [0.562, 3.373, 17.397], [9.245, 4.48, 8.185], [2.243, 1.184, 7.868], [7.773, 6.522, 7.552], [8.562, 6.524, 11.735], [4.74, 7.481, 11.278], [9.147, 3.828, 6.677], [1.614, 5.299, 5.418], [4.164, 3.989, 12.24], [8.038, 7.598, 5.216], [1.598, 0.23, 5.466], [6.657, 4.666, 8.812], [1.607, 3.85, 6.223], [4.051, 5.562, 8.735], [10.165, 6.702, 6.581], [6.602, 9.758, 5.694], [7.573, 1.183, 10.868], [1.216, 6.734, 6.142], [0.247, 3.323, 11.393], [6.32, 6.345, 15.127], [5.191, 10.027, 9.575], [2.69, 1.112, 6.298], [6.01, 6.204, 13.557], [0.448, 9.124, 11.737], [9.428, 9.324, 11.163], [4.752, 8.922, 10.616], [1.588, 10.355, 11.956], [8.066, 5.465, 8.733], [4.914, 4.068, 10.776], [8.987, 0.391, 11.33], [8.619, 6.443, 6.18], [5.19, 9.317, 8.066], [2.451, 5.576, 8.49], [8.099, 9.102, 5.845], [5.574, 3.938, 21.967], [4.105, 7.438, 23.354], [2.809, 2.191, 23.729], [4.404, 2.845, 18.944], [5.251, 9.188, 23.78], [6.902, 5.618, 20.087], [0.372, 5.497, 16.084], [8.104, 3.939, 21.777], [4.165, 9.227, 20.009], [6.691, 5.688, 22.258], [1.44, 2.191, 22.254], [9.458, 7.782, 15.992], [1.645, 2.122, 19.848], [2.929, 0.56, 18.424], [1.441, 9.19, 22.252], [0.913, 5.478, 18.242], [0.002, 2.188, 23.781], [9.258, 9.19, 17.322], [3.273, 6.946, 11.322], [2.81, 9.192, 23.727], [2.808, 5.694, 23.728], [4.104, 0.438, 23.357], [6.245, 3.88, 19.114], [6.301, 1.989, 20.261], [4.275, 0.808, 19.914], [4.808, 8.6, 16.892], [6.217, 4.92, 17.442], [3.332, 6.952, 15.259], [2.732, 7.615, 19.676], [2.854, 7.44, 21.77], [9.262, 1.229, 15.035], [5.249, 5.687, 23.78], [7.58, 2.613, 18.267], [8.059, 5.691, 23.734], [1.584, 5.909, 20.078], [5.596, 8.599, 18.682], [0.324, 3.94, 21.968], [8.807, 3.898, 15.974], [0.325, 7.44, 21.967], [0.003, 9.19, 23.78], [9.355, 7.439, 23.36], [1.514, 9.196, 20.155], [7.372, 7.614, 17.954], [3.502, 8.626, 14.092], [7.079, 9.192, 20.077], [0.862, 0.339, 19.24], [4.103, 3.937, 23.358], [8.105, 0.439, 21.775], [9.387, 5.823, 18.52], [8.061, 2.191, 23.735], [8.106, 7.438, 21.776], [7.917, 1.952, 16.342], [4.442, 6.9, 18.893], [6.692, 2.19, 22.26], [4.847, 10.116, 14.453], [2.817, 4.761, 17.644], [2.386, 9.642, 15.463], [2.854, 0.44, 21.771], [5.576, 0.44, 21.968], [9.357, 0.438, 23.358], [0.326, 0.439, 21.964], [1.44, 5.691, 22.254], [2.606, 2.787, 18.01], [5.251, 2.188, 23.784], [6.692, 9.189, 22.257], [7.641, 0.696, 19.437], [5.578, 7.438, 21.967], [9.354, 3.939, 23.361], [8.06, 9.192, 23.733], [8.358, 7.129, 19.673], [2.852, 3.94, 21.773], [0.002, 5.69, 23.782], [9.849, 2.268, 12.988], [6.157, 1.814, 15.563], [9.626, 8.594, 19.119], [5.566, 0.222, 18.466], [4.477, 6.215, 16.812], [2.947, 9.737, 12.455], [4.266, 0.163, 16.492], [7.378, 5.98, 12.708], [7.89, 0.129, 17.38], [9.537, 0.964, 19.473], [0.374, 10.405, 17.25], [1.595, 7.773, 13.678], [4.218, 2.516, 12.83], [5.651, 1.329, 13.601], [2.806, 1.887, 16.242], [1.689, 7.294, 17.855], [8.019, 5.983, 16.539], [1.198, 7.466, 15.673], [1.291, 6.967, 11.868], [1.092, 0.921, 15.365]]}, "structure_after_r2SCAN": {"cell_angstrom": [10.5, 10.5, 29.0], "elements": "O O O O O O O O O Si O O Si Si O Si Si Si O O O O O O O Si O O O O O Si O O O O O O O O O O Si Si Si O Si O O O Si O O O Si Si O O Si Si Si O Si O Si Si O O Si O Si Si O Hf O O O O O O O Hf Hf O O O Hf Hf O Hf O O O Hf Hf O Hf O O O Hf O O O O O O Hf O O O O Hf O O Hf O Hf Hf O O O O Hf O Hf O O O O O Hf O Hf Hf O Hf Hf O Hf O Hf O O Lu O O O Lu O Lu O O O O O O Lu O O Lu Lu Lu Lu", "tags": "10010001001010111010110111011000110111100011001000000010111011111011000022212112122111212112221111111212121121222111112212211211122222122122212211111111111111111111", "positions_angstrom": [[2.489, 2.827, 9.962], [7.977, 2.748, 6.843], [0.426, 9.484, 7.425], [0.582, 3.179, 14.534], [2.584, 2.646, 5.715], [4.185, 0.449, 6.176], [9.515, 9.741, 5.238], [1.53, 5.339, 9.865], [2.039, 4.202, 7.742], [7.746, 1.691, 8.038], [0.902, 0.826, 13.007], [6.371, 1.012, 7.581], [2.636, 1.309, 9.44], [0.568, 9.525, 5.799], [4.91, 5.017, 13.252], [5.341, 5.181, 9.648], [10.564, 4.011, 15.806], [9.56, 9.828, 8.213], [6.61, 0.072, 10.256], [1.297, 8.131, 5.301], [8.474, 6.099, 10.145], [4.178, 0.812, 9.574], [8.597, 4.931, 5.601], [8.434, 8.203, 11.763], [7.724, 2.219, 9.585], [1.589, 3.901, 10.784], [0.085, 3.268, 6.213], [5.235, 7.563, 12.812], [5.767, 6.572, 10.386], [8.351, 9.051, 7.457], [9.152, 0.88, 8.043], [5.559, 10.349, 6.834], [2.536, 4.478, 12.024], [9.931, 6.073, 12.307], [2.138, 6.81, 7.477], [1.662, 0.42, 10.388], [9.615, 9.082, 9.6], [7.377, 1.964, 12.241], [0.654, 3.443, 17.257], [9.245, 4.48, 8.185], [2.243, 1.184, 7.868], [7.773, 6.522, 7.552], [8.541, 6.534, 11.716], [4.728, 7.509, 11.201], [9.147, 3.828, 6.677], [1.614, 5.299, 5.418], [4.124, 4.026, 12.217], [8.038, 7.598, 5.216], [1.598, 0.23, 5.466], [6.657, 4.666, 8.812], [1.607, 3.85, 6.223], [4.051, 5.562, 8.735], [10.165, 6.702, 6.581], [6.602, 9.758, 5.694], [7.61, 1.204, 10.844], [1.216, 6.734, 6.142], [0.222, 3.325, 11.332], [6.363, 6.397, 15.035], [5.204, 10.06, 9.564], [2.69, 1.112, 6.298], [5.987, 6.212, 13.489], [0.453, 9.088, 11.72], [9.434, 9.303, 11.162], [4.791, 8.983, 10.632], [1.585, 10.331, 11.915], [8.066, 5.465, 8.733], [4.909, 4.114, 10.779], [8.988, 0.372, 11.329], [8.619, 6.443, 6.18], [5.19, 9.317, 8.066], [2.451, 5.576, 8.49], [8.099, 9.102, 5.845], [5.695, 4.02, 21.816], [4.225, 7.52, 23.203], [2.93, 2.273, 23.578], [4.514, 2.918, 18.796], [5.372, 9.27, 23.629], [7.022, 5.729, 19.941], [0.475, 5.58, 15.941], [8.225, 4.021, 21.626], [4.268, 9.304, 19.861], [6.812, 5.77, 22.107], [1.561, 2.273, 22.104], [9.544, 7.872, 15.85], [1.733, 2.206, 19.708], [3.015, 0.644, 18.302], [1.562, 9.272, 22.101], [1.002, 5.553, 18.128], [0.123, 2.27, 23.63], [9.309, 9.284, 17.168], [3.259, 6.985, 11.132], [2.93, 9.275, 23.576], [2.929, 5.776, 23.577], [4.225, 0.52, 23.206], [6.352, 3.963, 19.008], [6.405, 2.067, 20.12], [4.385, 0.876, 19.785], [4.901, 8.703, 16.754], [6.338, 4.983, 17.328], [3.422, 7.037, 15.188], [2.838, 7.697, 19.542], [2.975, 7.522, 21.619], [9.301, 1.312, 14.948], [5.37, 5.769, 23.629], [7.696, 2.711, 18.163], [8.18, 5.773, 23.583], [1.686, 5.976, 19.941], [5.694, 8.668, 18.526], [0.445, 4.023, 21.817], [8.9, 3.988, 15.846], [0.446, 7.522, 21.816], [0.124, 9.272, 23.629], [9.476, 7.522, 23.209], [1.617, 9.269, 20.008], [7.487, 7.725, 17.792], [3.597, 8.707, 14.046], [7.189, 9.261, 19.928], [0.949, 0.406, 19.095], [4.224, 4.019, 23.207], [8.225, 0.522, 21.624], [9.488, 5.934, 18.373], [8.181, 2.274, 23.584], [8.227, 7.521, 21.625], [7.972, 2.063, 16.253], [4.546, 6.972, 18.753], [6.812, 2.272, 22.109], [4.947, 10.201, 14.347], [2.912, 4.837, 17.52], [2.471, 9.727, 15.372], [2.975, 0.522, 21.62], [5.697, 0.522, 21.817], [9.478, 0.52, 23.207], [0.446, 0.522, 21.813], [1.56, 5.773, 22.103], [2.704, 2.862, 17.9], [5.372, 2.271, 23.633], [6.813, 9.271, 22.106], [7.76, 0.774, 19.321], [5.699, 7.521, 21.816], [9.475, 4.021, 23.21], [8.181, 9.274, 23.582], [8.46, 7.247, 19.533], [2.972, 4.022, 21.622], [0.122, 5.772, 23.631], [9.828, 2.272, 12.958], [6.197, 1.923, 15.489], [9.725, 8.719, 18.963], [5.667, 0.299, 18.337], [4.548, 6.216, 16.716], [2.97, 9.77, 12.405], [4.392, 0.282, 16.4], [7.323, 5.939, 12.608], [7.972, 0.242, 17.256], [9.645, 1.088, 19.316], [0.449, 10.478, 17.107], [1.706, 7.793, 13.603], [4.158, 2.541, 12.772], [5.687, 1.437, 13.528], [2.909, 1.973, 16.125], [1.781, 7.365, 17.748], [8.118, 6.077, 16.408], [1.275, 7.584, 15.607], [1.333, 6.851, 11.89], [1.192, 1.005, 15.276]]}, "run_times": ["melt and quench of 2 cells with the learned potential PET-MAD, 64 runs (164 atoms): 2,737 to 4,659 s each on 4 vCPUs (AMD EPYC, Intel Xeon).", "r²SCAN relaxation, 128 runs (164 atoms): 130 to 1,307 s each on 16 vCPUs (AMD EPYC, Intel Xeon).", "HSE06 single point, 4 runs (164 atoms): 473 to 563 s each on 16 vCPUs (AMD EPYC)."]}